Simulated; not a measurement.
{"formula": "LaIrGe", "space_group": "P2_13", "property": "orbital make-up of the electronic states", "method": {"name": "r²SCAN, with Löwdin's projections of the states", "program": "our DFT code", "known_error": "In our tests on 61 crystals, our DFT code and VASP agreed within 0.05 eV on a centre and 1 point on a share nine times in ten, but another choice of orbitals often changes a share by 10 to 60% of itself, and typically moves a centre by 0.1 eV, or by 0.3 for an early metal's d and 0.7 for a metal's p."}, "notes": ["Our DFT code projects the states on free atoms' orbitals, made orthogonal by Löwdin's method, and our own script averages over energy, so counts and shares are approximate.", "A shell's centre is the mean energy of the middle 80% of its filled states, over all its element's atoms, and its marks are the means around their 10% and 90% points. Its count includes its share of the bonds, so a formally empty shell has one too.", "Energies are from the Fermi level, and states are counted down to −12 eV, or −17 for La 5d, Ge 4s and Ge 4p. A shell may have gaps between its marks, so its centre is a mean and needn't be a level. Weight in a distant band can pull a mark far out, and the centre too.", "Densities of states are of both spins, and are converged to about 5%, except beside narrow peaks and in dips. Those at the Fermi level are averaged over about 0.1 eV, so beside a steep edge they take in its tail.", "The rest of the states lies in shells that aren't named, such as most elements' outer s, or in no orbital, as between the atoms. Most metals' empty p shells aren't projected on, so their neighbours' counts and shares take in part of that weight.", "The d shell of La is wide enough to take in part of the neighbours' states, so its weight in the filled states and at the Fermi level can be too high.", "The f shell of La is empty in the free atom, so its count is mixed in from other states, and its weight in the filled states and at the Fermi level depends much on the projection.", "These states are calculated without spin–orbit coupling, which would split Ir 5d."], "values": {"filled_shells": {"La 5d": {"electrons_per_atom": 2.0, "centre_eV": -2.33, "lower_mark_eV": -6.5, "upper_mark_eV": -0.4}, "La 4f": {"electrons_per_atom": 0.2, "centre_eV": -1.7, "lower_mark_eV": -4.1, "upper_mark_eV": -0.3}, "Ir 5d": {"electrons_per_atom": 8.1, "centre_eV": -2.68, "lower_mark_eV": -4.4, "upper_mark_eV": -1.2}, "Ge 4s": {"electrons_per_atom": 1.4, "centre_eV": -9.05, "lower_mark_eV": -9.8, "upper_mark_eV": -4.8}, "Ge 4p": {"electrons_per_atom": 2.8, "centre_eV": -3.17, "lower_mark_eV": -4.9, "upper_mark_eV": -0.6}}, "states_at_the_fermi_level_per_eV_per_atom": 0.28, "mean_states_per_eV_per_atom_in_ranges_from_the_fermi_level": {"−1.5 to 0 eV": 0.65, "−0.3 to 0 eV": 0.39, "0 to 0.3 eV": 0.22, "0 to 1.5 eV": 0.6}, "shares_at_the_fermi_level_percent": {"La 5d": 36, "Ir 5d": 26, "Ge 4p": 24, "La 4f": 5, "Ge 4s": 1, "the rest": 8}, "states_at_the_fermi_level_per_eV_per_atom_of_its_element": {"La 5d": 0.3, "La 4f": 0.04, "Ir 5d": 0.22, "Ge 4s": 0.012, "Ge 4p": 0.2}}, "structure": {"cell": {"a": 6.508}, "sites": [["La", "4a", 0.1154, 0.1154, 0.1154], ["Ir", "4a", 0.8139, 0.8139, 0.8139], ["Ge", "4a", 0.4107, 0.4107, 0.4107]], "relaxed_in": "r²SCAN", "starting_structure": "a calculated one from the Alexandria database"}, "ground_state": {"method": "r²SCAN", "program": "our DFT code", "energy_above_hull_meV_per_atom": 0, "magnetic_order": "none"}, "notes_on_the_results": {"notes": ["Within 1.5 eV of the Fermi level the density of states, per eV and atom and averaged over about 0.1 eV, is highest (1.16) at +1.10 eV. Within 1.5 eV of the Fermi level it is lowest (0.20) at +0.30 eV."]}, "run_times": {"this_property": ["Our DFT code, r²SCAN single point with density of states (12 atoms, 6×6×6 k-mesh, 10×10×10 k-mesh for the density of states): 31 s on 16 vCPUs (Intel Xeon)."]}}